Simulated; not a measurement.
{"formula": "Sc2Ru2Si2C", "space_group": "C2/m", "property": "Mössbauer parameters", "of": {"nucleus": "99Ru"}, "method": {"name": "r²SCAN", "program": "dft", "known_error": "In our tests its isomer shifts missed 11 measured ones by 0.06 mm/s on average, of a range of 1.9."}, "notes": ["The parameters are for atoms at rest. Velocities are for the γ ray of 89.4 keV. The coupling is eQVzz, for the excited level's tabulated quadrupole moment Q of +231 mb (Stone, IAEA, INDC(NDS)-0833, 2021).", "The isomer shift is against Ru metal, from the density at the nucleus by a straight line that is fitted to the measured shifts of 11 sites. Four of those are complex ions, which we calculated in salts of our own choice. We haven't compared this nucleus's calculated couplings with measured ones.", "Where the asymmetry is near 1, the signs and Vzz's axis say little."], "values": {"sites": {"Ru": {"isomer_shift_mm_per_s": -0.04, "quadrupole_coupling_mm_per_s": 0.14, "Vzz_1e21_V_per_m2": 1.8, "asymmetry": 0.9, "Vzz_axis": "at 78° to its shortest bond (to C)"}}}, "structure": {"cell": {"a": 10.557, "b": 3.902, "c": 6.544, "beta": 127.9}, "sites": [["Sc", "4i", 0.4371, 0, 0.167], ["Ru", "4i", 0.2079, 0, 0.3073], ["Si", "4i", 0.1462, 0, 0.6077], ["C", "2a", 0, 0, 0]], "relaxed_in": "r²SCAN", "starting_structure": "a calculated one from the Alexandria database"}, "ground_state": {"method": "r²SCAN", "program": "dft", "energy_above_hull_meV_per_atom": 71, "magnetic_order": "none"}, "notes_on_the_results": {"notes": ["By Löwdin's projections, Ru's d orbitals hold 7.37 electrons, and dxy + dx²−y² − (dxz + dyz)/2 − dz² is −0.11, with z along the axis of Vzz. These counts move charge from anions to cations, so they compare only between sites with like neighbours, and to about 0.03 electron. A positive imbalance makes Vzz more positive, but uneven p orbitals, which aren't counted, often outweigh it."]}, "run_times": {"this_property": ["r²SCAN single point with electric field gradients, 2 runs (7 atoms): 13 s (1,728 k-points) and 23 s (3,840 k-points) on 16 vCPUs (AMD EPYC).", "r²SCAN single point (7 atoms, 864 k-points): 9 s on 16 vCPUs (AMD EPYC).", "Together these used 12 vCPU-minutes."]}}